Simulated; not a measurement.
{"material": "rock-salt MgO, as a (111) film clamped to the lattice of VN", "wanted": "its permittivity, soft modes and gap, as a capacitor's dielectric", "series": ["rock-salt MgO, as a (hkl) film clamped to the lattice of VN: the film's plane changes", "rock-salt MgO, as a (111) film clamped to the lattice of an electrode: the electrode changes"], "method": "Plane-wave PAW DFT in VASP 6.6.1 (a patched build, r10), at 0 K and without spin, in a neutral periodic cell, Mg₈O₈. It has a cutoff of 600 eV, mostly the GW potentials, a correction for Pulay stress, and 32 k-points, moved a quarter of a step off Γ. The learned potential PET-MAD searched for distortions from 33 shaken starts, and PBEsol relaxed its lowest minimum. Each functional relaxed the atoms and the lattice itself, and went on downhill wherever a vibration at Γ was unstable, alone or with a strain, whose stiffness was taken from the learned potential. So only distortions with this cell's period were tried. The film is a bulk cell with no surfaces, which can stretch and shear out of its plane. Its strain is counted from the stress-free cell's lattice in the same functional, made cubic at its own volume, and is positive in tension. The electrode gives only its lattice, which is relaxed in that functional without spin. The misfit is between the two crystals' lattices, each averaged to its ideal phase's symmetry. Force constants are by central differences: along all 45 directions in PBEsol, and along the soft and polar ones (3 in r²SCAN+rVV10 and 3 in the LDA) in the others, with PBEsol's between the rest. Optical permittivities and Born charges are by perturbation theory, which VASP doesn't have for meta-GGAs. So each permittivity that is labelled r²SCAN+rVV10 has that functional's structure and forces, but PBEsol's optical part and Born charges on that structure. For fields of 1 MV/cm, the atoms are relaxed at fixed strain under the field's forces on their zero-field Born charges, with the symmetry that the field leaves. Gaps are on a finer mesh through Γ. A hybrid's is for the r²SCAN+rVV10 structure, as PBEsol's gap there plus the hybrid's change from it on a coarse mesh. The dielectric-dependent hybrid is PBE0 with its share of exact exchange set to 1 over PBEsol's mean optical permittivity there. G₀W₀'s gap is likewise PBEsol's plus its change, from PBEsol's orbitals in the primitive cell, with full-frequency screening and the basis extrapolated from cutoffs of 250 and 400 eV.", "definitions": "Permittivities are relative and at fixed strain, for one domain with classical ions at 0 K, and have no part from moving walls, hopping defects or carriers. a, b and c are the conventional axes of the ideal rock-salt structure, as this cell deforms them. Where it shears them, values along a, b and c are along the three perpendicular directions that lie nearest to them. A mean is a third of the trace. A numerical range is for every force constant being 0.1 eV/Å² stiffer or softer, and a permittivity is given as over a value where a direction that carries a dipole is too flat to resolve. The permittivity between two fields is the change in electric displacement over the change in field, each applied to the relaxed cell. An axis's soft mode is the lowest transverse vibration that gives at least a tenth of the ions' permittivity along it, or else the one that gives most. Where several give about a tenth, a slight change in the forces can change which that is. Even with no strain, a film's plane can split equal vibrations, and so their share. A negative frequency is an imaginary one. A polar distortion is one that allows a polarisation which the ions on their ideal sites wouldn't, and may be only a dopant's off-centring. Shifts are from the nearest ideal sites, less the anions' mean shift. Their polarisation has no part from the electrons, and includes that of the atoms that move around a dopant or vacancy, which isn't ferroelectricity. Space groups hold within 0.012 Å, and coordinations are Hoppe's effective ones. A cell's framework is the bonds of the cations on Mg's sites, up to 1.3 times each one's mean length. The cell counts as its phase while it keeps most of the ideal framework's bonds, gains few others, and keeps roughly its shape, so it may be tilted, distorted, or rebuilt around a dopant.", "known_errors": ["Against measurements, where the first method is judged by marks that were set beforehand. In these checks alone, a cell with any polar distortion counts as having a 1/ε of 0, since none of the measured crystals is ferroelectric.", "1/ε of rock-salt oxides at room temperature, in r²SCAN+rVV10, PBEsol and the LDA: 4 values are off by a mean 20%, 32% and 29%, or with signs −18%, −32% and −27% (mark 20%). That passes.", "1/ε between undoped oxides or their axes, in r²SCAN+rVV10, PBEsol and the LDA: 20 changes are off by 23%, 24% and 26% of their mean size (mark 50%); the sign is right in 20, 20 and 20 of 20 (mark 80%). That passes. Scored again afterwards, with each polar cell's own permittivity: 20 changes are off by 24%, 26% and 26% of their mean size; the sign is right in 20, 19 and 20 of 20.", "Anatase's soft mode under strain, with no measurement on strained rutile, in r²SCAN+rVV10, PBEsol and the LDA: 3 changes are off by 113%, 121% and 62% of their mean size (mark 50%); the sign is right in 3, 3 and 3 of 3 (mark 100%). That misses.", "The permittivity in a field has no check against measurements for such oxides.", "Undoped oxides' soft modes at room temperature, in r²SCAN+rVV10, PBEsol and the LDA: 11 values are off by a mean 17%, 27% and 15%, or with signs −14%, −27% and −9% (mark 15%). That misses.", "Lattice constants from rutile to RuO₂, IrO₂ and SnO₂, in r²SCAN+rVV10, PBEsol and the LDA: 6 changes are off by 10%, 17% and 16% of their mean size (mark 20%); the sign is right in 6, 6 and 6 of 6 (mark 100%). That passes.", "Undoped oxides' lattice constants at room temperature, in r²SCAN+rVV10, PBEsol and the LDA: 12 values are off by a mean 0.2%, 0.3% and 1.2%, or with signs −0.2%, −0.3% and −1.2% (mark 0.5%). That passes.", "Undoped oxides' optical permittivity, which for the first method is PBEsol's on its structure, in r²SCAN+rVV10, PBEsol and the LDA: 7 values are off by a mean 15%, 16% and 15%, or with signs 15%, 16% and 15% (mark 10%). That misses.", "Undoped oxides' gaps, mostly optical ones, in HSE06, the dielectric-dependent hybrid, r²SCAN+rVV10, PBEsol and the LDA: 18 values are off by a mean 8%, 6%, 29%, 42% and 40%, or with signs −2.6%, 3.0%, −29%, −42% and −40% (mark 10%); 11 changes are off by 38%, 20%, 38%, 48% and 43% of their mean size (mark 50%); the sign is right in 10, 11, 10, 9 and 10 of 11 (mark 80%). That passes.", "Measured films of about Mg₁₃Be₃O₁₆ have a permittivity of 18 (Lee and others), nearly twice MgO's, which this method misses: r²SCAN+rVV10 gives about 9.6, against MgO's 9.5.", "A finer k-mesh moved a soft mode's force constant by up to 0.1 eV/Å² in rutile, anatase and SrTiO₃, which is about 3% of a permittivity of 100, and 30% of one of 1,000. Equivalent axes can differ by as much. Four cases were repeated whole on finer meshes, which moved their gaps by under 1%.", "In the first 63 repeats in Quantum ESPRESSO, with other potentials, PBEsol's 1/ε differed by a median 3%. Soft crystals differed more: KTaO₃'s permittivity was about 330 here and 2,500 there, and BaO's 109 and 75.", "The learned potential slightly favours polar forms. Of the first 135 cells that were searched again from another seed, two ended lower, by 1 and 4 meV per formula unit. "], "static_permittivity_normal_to_the_film": {"r²SCAN+rVV10": 8.61, "PBEsol": 8.79, "LDA": 8.38}, "static_permittivity_along_a_b_c": {"r²SCAN+rVV10": [8.57, 8.57, 8.57], "PBEsol": [8.74, 8.74, 8.74], "LDA": [8.35, 8.35, 8.35]}, "mean_static_permittivity": {"r²SCAN+rVV10": 8.57, "PBEsol": 8.74, "LDA": 8.35}, "optical_permittivity_along_a_b_c": {"PBEsol on the r²SCAN+rVV10 structure": [3.11, 3.11, 3.11], "PBEsol": [3.12, 3.12, 3.12], "LDA": [3.06, 3.06, 3.06]}, "normal to the film": {"static_permittivity's_numerical_range": {"r²SCAN+rVV10": [8.58, 8.65], "PBEsol": [8.75, 8.83], "LDA": [8.35, 8.42]}, "permittivity_between_fields_of_±1_MV_per_cm": {"r²SCAN+rVV10": 8.55, "PBEsol": 8.81, "LDA": 8.39}, "polarisation_gained_in_each_field_uC_per_cm2": {"r²SCAN+rVV10": [0.67, 0.67], "PBEsol": [0.69, 0.69], "LDA": [0.65, 0.65]}, "energy_stored_in_each_field_J_per_cm3": {"r²SCAN+rVV10": [0.33, 0.33], "PBEsol": [0.35, 0.35], "LDA": [0.33, 0.33]}}, "soft_mode_along_a_b_c_per_cm": {"r²SCAN+rVV10": [447, 447, 447], "PBEsol": [439, 439, 439], "LDA": [456, 456, 456]}, "its_share_of_the_ions'_permittivity": {"r²SCAN+rVV10": [0.67, 0.67, 0.67], "PBEsol": [0.67, 0.67, 0.67], "LDA": [0.67, 0.67, 0.67]}, "the_cell's_lowest_and_highest_optical_vibration_per_cm": {"PBEsol": [290, 597]}, "gap_eV": {"r²SCAN+rVV10": 6.04, "PBEsol": 5.03, "LDA": 5.39, "HSE06": 6.97, "dielectric-dependent hybrid": 8.47, "G₀W₀": 8.16}, "dielectric-dependent_hybrid's_share_of_exact_exchange": 0.321, "space_group": {"r²SCAN+rVV10": "R-3m", "PBEsol": "R-3m", "LDA": "R-3m"}, "a_b_c_A": {"r²SCAN+rVV10": [4.137, 4.137, 4.137], "PBEsol": [4.137, 4.137, 4.137], "LDA": [4.099, 4.099, 4.099]}, "angles_deg": {"r²SCAN+rVV10": [88.9, 88.9, 88.9], "PBEsol": [88.3, 88.3, 88.3], "LDA": [88.5, 88.5, 88.5]}, "volume_per_formula_unit_A3": {"r²SCAN+rVV10": 17.69, "PBEsol": 17.67, "LDA": 17.2}, "mean_polar_shift_of_Mg_along_a_b_c_A": {"r²SCAN+rVV10": [0.0, 0.0, 0.0], "PBEsol": [0.0, 0.0, 0.0], "LDA": [0.0, 0.0, 0.0]}, "as_a_film": {"normal_along_a_b_c": [0.58, 0.58, 0.58], "electrode's_a_A": {"r²SCAN+rVV10": [4.095], "PBEsol": [4.074], "LDA": [4.045]}, "strain_of_a_that_sets_the_plane_percent": {"r²SCAN+rVV10": [-2.19], "PBEsol": [-3.24], "LDA": [-2.81]}, "mean_stress_in_the_plane_GPa": {"r²SCAN+rVV10": -10.3, "PBEsol": -14.7, "LDA": -13.4}, "energy_over_the_stress-free_cell_meV_per_formula_unit": {"r²SCAN+rVV10": 25.0, "PBEsol": 52.3, "LDA": 40.4}}, "what_explains_them_in_r²SCAN+rVV10": {"by_element": {"Mg": {"mean_bond_A": 2.068, "shortest_bond_A": 2.068, "coordination": 6.0, "largest_shift_A": 0.0, "mean_PBEsol_born_charge_along_a_b_c_e": [1.95, 1.95, 1.95]}, "O": {"largest_shift_A": 0.0, "mean_PBEsol_born_charge_along_a_b_c_e": [-1.95, -1.95, -1.95]}}, "framework's_bonds": {"ideal": 48, "lost": 0, "new": 0}, "valence_edge": {"over_the_mean_potential_at_the_oxygen_cores_eV": 121.39, "elements'_shares": {"O": 0.98}}, "conduction_edge": {"over_the_mean_potential_at_the_oxygen_cores_eV": 127.43, "elements'_shares": {"O": 0.51, "Mg": 0.49}}}, "changes": {"from": "rock-salt MgO, as a (111) film at 0% biaxial strain", "1000 over the static permittivity normal to the film": {"r²SCAN+rVV10": 10.3, "PBEsol": 14.9, "LDA": 13.1, "methods_agree_on_the_sign": "yes"}, "1000 over the mean static permittivity": {"r²SCAN+rVV10": 11.0, "PBEsol": 15.5, "LDA": 13.5, "methods_agree_on_the_sign": "yes"}, "the permittivity between fields of ±1 MV/cm normal to the film": {"r²SCAN+rVV10": -0.94, "PBEsol": -1.29, "LDA": -1.03, "methods_agree_on_the_sign": "yes"}, "the gap, in eV": {"r²SCAN+rVV10": 0.29, "PBEsol": 0.38, "LDA": 0.34, "HSE06": 0.31, "dielectric-dependent hybrid": 0.36, "methods_agree_on_the_sign": "yes"}}, "r²SCAN+rVV10_structure": {"cell_A": [[4.177, 4.177, 0.082], [4.177, 0.082, 4.177], [4.095, 0.0, -4.095]], "fractional_positions": {"Mg": "0.0000 0.0000 0.5000; 0.0000 0.0000 0.0000; 0.0000 0.5000 0.0000; 0.5000 0.0000 0.0000; 0.5000 0.0000 0.5000; 0.0000 0.5000 0.5000; 0.5000 0.5000 0.0000; 0.5000 0.5000 0.5000", "O": "0.0000 0.2500 0.2500; 0.5000 0.2500 0.7500; 0.0000 0.2500 0.7500; 0.5000 0.7500 0.2500; 0.0000 0.7500 0.7500; 0.5000 0.2500 0.2500; 0.0000 0.7500 0.2500; 0.5000 0.7500 0.7500"}}, "run_times": ["a search with the learned potential PET-MAD, 3 runs (8 to 16 atoms): 26 to 43 s each on 16 vCPUs (AMD EPYC).", "PBEsol relaxation in VASP, 7 runs (8 to 16 atoms): 27 to 1,305 s each on 16 vCPUs (AMD EPYC, Intel Xeon).", "PBEsol forces on displaced atoms in VASP, 2 runs (16 atoms): 86 to 200 s each on 16 vCPUs (AMD EPYC).", "r²SCAN+rVV10 relaxation in VASP, 5 runs (8 to 16 atoms): 401 to 1,260 s each on 16 vCPUs (AMD EPYC, Intel Xeon).", "PBEsol permittivity and Born charges by perturbation theory in VASP, 3 runs (16 atoms): 111 to 229 s each on 16 vCPUs (AMD EPYC, Intel Xeon).", "r²SCAN+rVV10 forces on displaced atoms in VASP, 3 runs (16 atoms): 216 to 383 s each on 16 vCPUs (AMD EPYC).", "r²SCAN+rVV10 relaxation under constant forces in VASP (16 atoms): 370 s on 16 vCPUs (AMD EPYC).", "r²SCAN+rVV10 levels on a fine mesh in VASP (16 atoms): 88 s on 16 vCPUs (AMD EPYC).", "PBEsol relaxation under constant forces in VASP (16 atoms): 84 s on 16 vCPUs (AMD EPYC).", "PBEsol levels on a fine mesh in VASP, 3 runs (16 atoms): 34 to 38 s each on 16 vCPUs (Intel Xeon).", "LDA relaxation in VASP, 3 runs (8 to 16 atoms): 36 to 1,143 s each on 16 vCPUs (AMD EPYC, Intel Xeon).", "LDA forces on displaced atoms in VASP, 2 runs (16 atoms): 42 to 94 s each on 16 vCPUs (AMD EPYC).", "LDA permittivity and Born charges by perturbation theory in VASP (16 atoms): 164 s on 16 vCPUs (AMD EPYC).", "LDA relaxation under constant forces in VASP (16 atoms): 34 s on 16 vCPUs (Intel Xeon).", "LDA levels on a fine mesh in VASP (16 atoms): 32 s on 16 vCPUs (Intel Xeon).", "HSE06 single point in VASP, 2 runs (16 atoms): 134 to 140 s each on 32 vCPUs (AMD EPYC).", "dielectric-dependent hybrid single point in VASP (16 atoms): 85 s on 32 vCPUs (Intel Xeon).", "PBEsol levels corrected by G₀W₀ in VASP (2 atoms): 129 s on 32 vCPUs (AMD EPYC)."]}